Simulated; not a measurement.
{"formula": "CaRuZn3", "space_group": "Cmcm", "property": "Bader charges", "method": {"name": "r²SCAN, with Bader's analysis of the density", "program": "our DFT code", "known_error": "In our tests on over 100 crystals, our DFT code's and VASP's mean charges of an element differed by 0.01 e in the median, and by about 0.3 e at most, in perchlorates, where our DFT code's match a calculation with all the electrons."}, "notes": ["A Bader charge is not an oxidation state: in a salt it's usually smaller, and in an alloy it also counts how the atoms share the space.", "Our own script averages the atoms' charges, and gives any maximum of the density on a bond between two like atoms of a non-metal or metalloid to those atoms.", "Electrons between the atoms, as in an electride, count as an atom's unless the density has a maximum there."], "values": {"mean_charges_e": {"Ca": 1.36, "Ru": -0.74, "Zn": -0.2}, "mean_basin_volumes_Å3": {"Ca": 14.0, "Ru": 20.8, "Zn": 17.8}}, "structure": {"cell": {"a": 5.672, "b": 12.229, "c": 5.091}, "sites": [["Ca", "4c", 0, 0.4005, 0.25], ["Ru", "4a", 0, 0, 0], ["Zn", "4c", 0, 0.8101, 0.25], ["Zn", "8g", 0.2293, 0.1501, 0.25]], "relaxed_in": "r²SCAN", "starting_structure": "a calculated one from the Alexandria database"}, "ground_state": {"method": "r²SCAN", "program": "our DFT code", "energy_above_hull_meV_per_atom": 69, "magnetic_order": "none"}, "run_times": {"this_property": ["Our DFT code, r²SCAN single point with Bader charges (10 atoms, 504 k-points): 29 s on 4 vCPUs (AMD EPYC)."]}}